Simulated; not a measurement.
{"formula": "NiTe2", "space_group": "P-3m1", "property": "relaxed structure and ground state", "method": {"name": "BLYP", "program": "dft", "in_general": "The crystal is relaxed with density functional theory in a plane-wave PAW code, using BLYP, a GGA functional, with spin. DFT starts from a learned potential's guess (PET-MAD or PET-OMat) where that lies near the starting structure, and from the starting structure too where the guess goes far. A few collinear magnetic orders are tried wherever a moment survives, and the relaxation keeps the starting symmetry unless such an order lowers it. All this is at 0 K, for perfectly ordered crystals, without zero-point energy, spin–orbit coupling, a Hubbard U or long-range dispersion forces."}, "values": {"volume_Å3_per_atom": 26.88, "density_g_per_cm3": 6.46, "formation_energy_eV_per_atom": -0.136, "band_gap_eV": 0.0, "magnetic_order": "none"}, "structure": {"cell": {"a": 3.962, "c": 5.931}, "sites": [["Ni", "1a", 0, 0, 0], ["Te", "2d", "1/3", "2/3", 0.2247]], "relaxed_in": "BLYP", "starting_structure": "a measured one from the Crystallography Open Database", "before_relaxation": {"space_group": "P-3m1", "cell": {"a": 3.869, "c": 5.308}, "sites": [["Ni", "1a", 0, 0, 0], ["Te", "2d", "1/3", "2/3", 0.25]]}}, "measured": ["Measured at an unlisted temperature: a = 3.869 Å and c = 5.308 Å (Tengner, Zeitschrift für anorganische und allgemeine Chemie 239, 126, 1938; COD 1539163). Cells that old were often given in kX units, and so may be 0.2% too short. The relaxed volume is 17.2% larger. In the measured cell, the relaxed fractional coordinates put every atom within 0.14 Å of its measured place."], "notes_on_the_results": {"notes": ["Relaxed NiTe₂: space group P-3m1, 3 atoms in the primitive cell, 26.88 Å³ per atom, 6.46 g/cm³", "Neighbours: Ni has 6 Te at 2.65 Å [NiTe₆ octahedron, angles 83 to 97°]. Te has 3 Ni at 2.65 Å. The shortest Ni–Ni distance is 3.96 Å.", "The strongest bonds, judged by their lengths, form layers, and the shortest contact between those is Te–Te at 3.99 Å.", "Formation energy: −0.136 eV per atom, from ferromagnetic fcc Ni (space group Fm-3m) and trigonal Te (space group P3_121).", "Magnetism: no moments. No lower state came from starting with parallel or opposed spins.", "Band gap (BLYP): none, so it is a metal. The density of states at the Fermi level, averaged over about 0.1 eV, is 0.60 per eV per atom."]}, "run_times": {"this_calculation": ["BLYP single point, 10 runs: from 4 s (3 atoms, 450 k-points, light settings) to 10 s (6 atoms, 288 k-points, spin-polarised, light settings) on 4 vCPUs, summing to 59 s.", "BLYP relaxation, 2 runs (3 atoms): 9 s (576 k-points, 7 steps) and 10 s (700 k-points, 8 steps) on 4 vCPUs.", "BLYP relaxation (3 atoms, 3,179 k-points, 6 steps): 6 s on 16 vCPUs (AMD EPYC).", "BLYP single point with band energies (3 atoms, 700 k-points, bands at 349 k-points): 8 s on 4 vCPUs (AMD EPYC).", "Together these used 7.3 vCPU-minutes."]}}